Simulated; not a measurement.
{"formula": "TiZn4", "space_group": "Imma", "property": "orbital make-up of the electronic states", "method": {"name": "r²SCAN, with Löwdin's projections of the states", "program": "our DFT code", "known_error": "In our tests on 61 crystals, our DFT code and VASP agreed within 0.05 eV on a centre and 1 point on a share nine times in ten, but another choice of orbitals often changes a share by 10 to 60% of itself, and typically moves a centre by 0.1 eV, or by 0.3 for an early metal's d and 0.7 for a metal's p."}, "notes": ["Our DFT code projects the states on free atoms' orbitals, made orthogonal by Löwdin's method, and our own script averages over energy, so counts and shares are approximate.", "A shell's centre is the mean energy of the middle 80% of its filled states, over all its element's atoms, and its marks are the means around their 10% and 90% points. Its count includes its share of the bonds, so a formally empty shell has one too.", "In our tests against measurement (in arXiv:1505.05245 and arXiv:2007.11150), r²SCAN put the d states of Zn and Cd 1.6 to 3.2 eV too high.", "Energies are from the Fermi level, and states are counted down to −17 eV. A shell may have gaps between its marks, so its centre is a mean and needn't be a level. Weight in a distant band can pull a mark far out, and the centre too.", "Densities of states are of both spins, and are converged to about 5%, except beside narrow peaks and in dips. Those at the Fermi level are averaged over about 0.1 eV, so beside a steep edge they take in its tail.", "The rest of the states lies in shells that aren't named, such as most elements' outer s, or in no orbital, as between the atoms. Most metals' empty p shells aren't projected on, so their neighbours' counts and shares take in part of that weight."], "structure": {"cell": {"a": 4.122, "b": 5.55, "c": 12.741}, "sites": [["Ti", "4e", 0, 0.25, 0.3932], ["Zn", "4a", 0, 0, 0], ["Zn", "4e", 0, 0.25, 0.61], ["Zn", "8h", 0, 0.0062, 0.1986]], "relaxed_in": "r²SCAN", "starting_structure": "a calculated one from the Alexandria database"}, "values": {"filled_shells": {"Ti 3d": {"electrons_per_atom": 3.5, "centre_eV": -1.3, "lower_mark_eV": -4.9, "upper_mark_eV": -0.2}, "Zn 3d": {"electrons_per_atom": 10.0, "centre_eV": -7.45, "lower_mark_eV": -8.2, "upper_mark_eV": -6.9}}, "states_at_the_fermi_level_per_eV_per_atom": 0.53, "mean_states_per_eV_per_atom_in_ranges_from_the_fermi_level": {"−1.5 to 0 eV": 0.53, "−0.3 to 0 eV": 0.68, "0 to 0.3 eV": 0.32, "0 to 1.5 eV": 0.49}, "shares_at_the_fermi_level_percent": {"Ti 3d": 68, "Zn 3d": 2, "the rest": 30}, "states_at_the_fermi_level_per_eV_per_atom_of_its_element": {"Ti 3d": 1.8, "Zn 3d": 0.016}}, "ground_state": {"method": "r²SCAN", "program": "our DFT code", "energy_above_hull_meV_per_atom": 21, "magnetic_order": "none"}, "notes_on_the_results": {"notes": ["Within 1.5 eV of the Fermi level the density of states, per eV and atom and averaged over about 0.1 eV, is highest (0.81) at the upper end of that range. Within 1.5 eV of the Fermi level it is lowest (0.23) at +0.35 eV."]}, "run_times": {"this_property": ["Our DFT code, r²SCAN single point with density of states (10 atoms, 9×9×9 k-mesh, 17×17×17 k-mesh for the density of states): 36 s on 16 vCPUs (AMD EPYC)."]}}